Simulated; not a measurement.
{"formula": "Eu5In2Sb6", "space_group": "Pbam", "property": "plasma frequency and Fermi velocity", "method": {"name": "r²SCAN+rVV10", "program": "The DFT code and BoltzTraP2 26.3.1", "known_error": "In our tests on 28 metals, its plasma frequencies missed the measured ones by 13% in the median and were mostly too high, most of all in the magnets Fe and FeSn, at 1.7 and 2.6 times the measured."}, "notes": ["BoltzTraP2 interpolated the bands from 344 irreducible k-points. The sums over the Fermi surface are at 300 K, without spin–orbit coupling. The plasma frequency is Drude's, unscreened. All electrons are taken to have one mean free path λ, which isn't calculated. Correlations that make electrons heavier are left out.", "These are the figures of the magnetic order that is given, and can change much with that order.", "The remaining notes are on the crystal's structure and ground state.", "r²SCAN can make the volume of a compound of divalent Eu 5% too small."], "caution": "Some of these results are doubtful; see the notes after them.", "values": {"plasma_frequency_eV": 0.78, "rms_fermi_velocity_1e5_m_per_s": 2.04, "resistivity_times_mean_free_path_1e-16_ohm_m2": 191, "lowest_plasma_frequency_eV": 0.46, "highest_plasma_frequency_eV": 0.94, "resistivity_times_mean_free_path_along_best_axis_1e-16_ohm_m2": 151, "resistivity_times_mean_free_path_along_worst_axis_1e-16_ohm_m2": 389, "spin_polarisation_of_current_percent": -10}, "structure": {"cell": {"a": 12.256, "b": 14.623, "c": 4.574}, "sites": [["Eu", "2a", 0, 0, 0], ["Eu", "4g", 0.0846, 0.2484, 0], ["Eu", "4g", 0.1683, 0.5196, 0], ["In", "4h", 0.1679, 0.7168, 0.5], ["Sb", "4g", 0.1685, 0.8314, 0], ["Sb", "4h", 0.0287, 0.4006, 0.5], ["Sb", "4h", 0.1525, 0.0923, 0.5]], "relaxed_in": "r²SCAN+rVV10", "starting_structure": "a measured one from the Crystallography Open Database"}, "ground_state": {"method": "r²SCAN+rVV10", "program": "dft", "energy_above_hull_meV_per_atom": 0, "magnetic_order": "ferromagnetic", "kind_of_order_is_decided_in_this_method": false}, "notes_on_the_results": {"notes": ["The plasma frequency is 0.94 eV along b, 0.85 along c and 0.46 along a, with a root mean square of 0.78.", "The resistivity times λ is 151 × 10⁻¹⁶ Ω m² along c, 153 along b and 389 along a, with a harmonic mean of 191.", "The mean plasma frequency is 0.52 eV for the majority spin and 0.58 eV for the minority spin, which add in squares. In these sums the two spins have 0.14 and 0.03 states per eV and atom, with root-mean-square velocities of 1.52 and 3.46 × 10⁵ m/s. With one relaxation time, the current's spin polarisation is 10%, in favour of the minority spin.", "r²SCAN+rVV10 puts europium's filled 4f states too high, so the real crystal may be a semiconductor, with no Fermi surface.", "The remaining notes are on the crystal's structure and ground state.", "The magnetic order is undecided, since the lowest states are too close to rank with confidence.", "r²SCAN puts europium's filled 4f states too high, which often closes a gap, and then makes its magnetic order unreliable. In that functional the crystal's electrons nearly fill whole bands, so the real one may well be a semiconductor.", "Spin–orbit coupling takes the ground state's density of states at the Fermi level from 0.24 to 0.62 per eV per atom. So large a change may come from a sharp peak, and is then unreliable.", "r²SCAN+rVV10 can choose the wrong magnetic order in a metal."]}, "run_times": {"this_property": ["r²SCAN+rVV10 single point with band energies, 11 runs (26 atoms, 126 k-points, spin-polarised): from 96 s (bands at 60 k-points) to 4.7 min (bands at 160 k-points) on 16 vCPUs, summing to 31 min.", "BoltzTraP2, band interpolation and Boltzmann transport, 4 runs (26 atoms): from 5 s (79 bands, 28 irreducible k-points) to 9 s (79 bands, 344 irreducible k-points) on 4 vCPUs (Intel Xeon), summing to 27 s.", "Together these used 8.4 vCPU-hours."]}}